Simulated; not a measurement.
{"formula": "CaAu2O4", "space_group": "I4_1/a", "property": "point defect", "of": {"defect": "Y on Ca's site"}, "method": {"name": "r²SCAN supercell at one k-point, searched from several starting structures in PBEsol, corrected for its size, and set against HSE06's band edges", "program": "VASP 6.6.1, with our DFT code for the band edges and the permittivity, and pydefect 0.10.1 for the correction", "known_error": "Twenty donors' levels were 0.15 eV from measured ones on average, but the seven deeper than 0.1 eV were 0.4 off and the worst 1.4; formation energies were 0.5 eV off for Schottky and Frenkel pairs, nearly all in halides, and a like calculation of neutral oxygen vacancies was 0.8 eV off."}, "notes": ["Charges from +1 to −1 were calculated, in a supercell of 70 atoms whose images lie 10.1 Å apart. There, at one mean-value k-point, away from Γ, VASP relaxed eight defect structures with PBEsol, and then, with r²SCAN, the best at each charge that the defect held. A relaxation stops, often at its first step in the second functional, once it is predicted to gain under 4 meV more in the first or 8 meV in the second, and that gain is counted. One that runs out of steps may have up to 50 meV left. The size correction (after Kumagai and Oba) uses a static permittivity of 9.5 to 11.8 by axis.", "Only the nearest neighbours are listed, so longer bonds may be left out. Where Y has a partly filled d shell, its levels are less sure, since r²SCAN misplaces such a shell. HSE06 often makes so wide a gap too narrow, by a few tenths of an eV or, in the widest, by over 2 eV, so levels may lie further from one edge or both than is given, and one just inside the true gap may be missed. The edges' error also passes into the formation energies of charged states, and of those with a shallow or localised carrier.", "The remaining notes are on the crystal's structure and ground state.", "The measured crystal that matches it was made under high pressure, and may be only metastable at normal pressure.", "In our tests on compounds of Rh, Ir, Pd, Pt or Au with oxygen or a halogen, the gap in r²SCAN was typically 30 to 50% narrower than HSE06's, which may itself be too wide.", "With spin–orbit coupling a gap in r²SCAN is usually too narrow, so it needn't be nearer the real one than the gap without."], "caution": "Some of these results are doubtful; see the notes after them.", "structure": {"origin_choice": 2, "cell": {"a": 6.012, "c": 10.07}, "sites": [["Ca", "4a", 0, 0.25, 0.125], ["Au", "8d", 0, 0, 0.5], ["O", "16f", 0.1564, 0.0445, 0.3256]], "relaxed_in": "r²SCAN", "starting_structure": "a measured one from the Crystallography Open Database"}, "values": {"host_band_gap_eV": 3.35, "stable_charges": [1, 0], "further_charges_may_be_stable": true, "transition_levels": [{"charges": "+1/0", "above_valence_band_eV": null, "below_conduction_band_eV": null}], "formation_energy_with_fermi_level_at_valence_band_top_eV": {"+1": -1.43, "0": null}, "formation_energy_with_fermi_level_in_mid_gap_eV": 0.25, "growth_for_these_energies": {"chemical_potentials_from_elements_at_0_K_eV": {"Y": -8.57, "Ca": -5.7}, "in_equilibrium_with": ["elemental Au", "solid CaO from the Materials Project", "solid Y₂O₃ from the Materials Project"]}, "unpaired_electrons": {"+1": 0, "0": 1}}, "ground_state": {"method": "r²SCAN", "program": "our DFT code", "energy_above_hull_meV_per_atom": 0, "magnetic_order": "none"}, "notes_on_the_results": {"notes": ["Aligned by the mean electrostatic potential, HSE06's valence-band top lies 0.92 eV below r²SCAN's, and its conduction-band bottom 0.44 eV above r²SCAN's, whose gap is 1.99 eV with the supercell's settings. These values leave out spin–orbit coupling, which narrows the ground state's gap by 0.15 eV. Unless it is said below, a deep level stays put while those edges move, so its depth changes by that edge's shift.", "It isn't known whether the defect can turn negative.", "At a charge of +1, it has 8 O at 2.37 to 2.48 Å, where Ca had 8 O at 2.46 to 2.55 Å. At a charge of 0 the defect has the localised electron. 41% of its orbital is on one Au, with 44% in all on four O nearby. The Au's 4 bonds to O, of 2.02 Å, lengthen by between 0.10 and 0.14 Å.", "By these energies the crystal can't form from O₂ at 1000 K and 1 bar (−1.10 eV for O), so the growth that needs the least of that gas is taken, whether or not it is the best.", "The following capture's numbers are only for information, and aren't settled, since the energy of one of its two charges isn't. At a charge of 0 the defect can capture a hole from the valence-band top, which frees 2.72 eV. The atoms then move, by 1.8 amu^½ Å in mass-weighted distance, and give 0.61 eV to phonons, so the emission peaks at 2.11 eV. Of that relaxation, 0.12 eV is the correction for the cell's size, mostly for the ions' polarisation beyond it. The motion and its forces are only those within the cell. By the forces that set off that motion, the phonons' mean energy is 54 meV, and so the Huang–Rhys factor is 11. That makes the band 0.43 eV wide at half its height in the cold, and 0.48 eV at 300 K. The two states' parabolas cross 1.8 eV up, which is the classical barrier to capture without light. Any error in HSE06's gap passes into these energies.", "At a charge of −1 the extra electrons spread widely from each of the search's usual starting structures that settled in PBEsol, whose conduction band lies too low. So four distorted starting structures were relaxed again at a k-point where that band lies 0.21 eV higher. None gave a settled structure with those electrons localised in the gap. A DX centre isn't ruled out.", "At a charge of 0 the electron is loosely trapped. In our tests such ones came out up to 1.1 eV deeper than in HSE06, so that charge's energy and levels aren't settled.", "These numbers aren't settled, and are only for information. With the Fermi level at the valence-band top, the formation energy came out at 1.29 eV at a charge of 0. A localised carrier's energy is from an orbital of the distorted cell without it, and moves with its band edge from r²SCAN to HSE06. Counted from the valence-band top, the runs put the level (+1/0) at 2.72 eV.", "With the Fermi level less than 1.43 eV above the valence-band top its energy is below zero, so it would form until it had pushed the Fermi level back."]}, "run_times": {"this_property": ["Our DFT code, r²SCAN single point (14 atoms, 4×4×4 k-mesh): 8 s on 4 vCPUs (AMD EPYC).", "Our DFT code, HSE06 single point with band energies (14 atoms, 4×4×4 k-mesh, bands at 1 k-point): 33 s on 16 vCPUs (AMD EPYC).", "Our DFT code, r²SCAN single point with band energies (14 atoms, 5×5×5 k-mesh, bands at 4 k-points): 9 s on 4 vCPUs (AMD EPYC).", "Our DFT code, r²SCAN DFPT Γ-point phonons, permittivity and Born charges with their ground state (14 atoms, 75 k-points, further k-points of its own for the field's response): 26 s on 16 vCPUs (AMD EPYC).", "pydefect, finite-size charge corrections, 14 runs: 2 to 4 s each on 4 vCPUs, summing to 34 s.", "Its runs, timed or not, include those on the perfect crystal, and any on an element, but not those behind its hull of competing phases."]}}